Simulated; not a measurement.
{"film": "amorphous In–Ga–Zn oxide (In:Ga:Zn = 3:1:2)", "defect": "an oxygen vacancy", "method": "Plane-wave PAW DFT in VASP 6.6.1, with the potentials In_d, Ga_d_GW, Zn, O and H, at 450 eV, in a periodic amorphous cell of about 72 metal atoms, made self-consistent at the one k-point (¼, ¼, ¼). Each run begins with a rough one in PBEsol, which in a charged cell gives a BRMIX warning, as it starts from neutral atoms. Every run is a single point at a structure that r²SCAN relaxed in our DFT code, in a cell that a learned potential had quenched. A defect's structure is a minimum from a search about one site. It needn't be the lowest there, nor its charge the stable one. The cell has one defect for about 100 O, and a uniform background cancels any charge. Its O are matched to the perfect film's by the least movement, which also names any vacant site, and a distance from the defect is from the nearest of that site and its H. r²SCAN and LAK are meta-GGAs, and HSE06 is a screened hybrid. A shift is a core electron's binding energy, as XPS sees it, less its element's mean in the perfect cell. An initial-state shift has no hole, and is that of the depth of r²SCAN's 1s level, for the metals too. A shift with the hole comes from the cost in total energy of taking an electron from one atom's O 1s, In 3d, Ga 2p or Zn 2p shell and out of the cell, while the valence electrons relax, without spin, and the atoms and the other core electrons are held. That cost less the 1s level's depth is set against its mean over eight O, or two atoms of that metal, drawn at random from the perfect cell, and the difference is added to the initial-state shift. A defect's cell is aligned with the perfect one on the levels of the half of the atoms that lie furthest from the defect. The atoms described are any hydroxyl's O, the nearest metal to any H on metal and, where electrons are trapped, the nearby metal or pair of metals whose spheres gain most s electrons in r²SCAN. Beside an H, those must also match the metals that hold the electrons in our DFT code. If that leaves no O or no metal, the most changed one is added, which is that within 4 Å whose 1s level the defect moves most, up or down. In, Ga and Zn count as bonded to O within 2.65, 2.35 and 2.5 Å, and to H within 2.45, 2.2 and 2.25, and H to O within 1.3.", "film's_making": "The film is modelled by 7 cubic, periodic and stoichiometric cells of 168 atoms, with no surface and no hydrogen of their own. A learned potential cooled each from a melt, at 10 K/ps from 1,900 to 700 K, at no pressure. 1 more of this film's cells was dropped for beginning to crystallise. r²SCAN relaxed the cells to zero pressure, though a cube keeps a shear stress of about 1 GPa, and aged them: it put a vacancy (neutral, and +2) or a proton at each O, or a hydride beside each metal atom, relaxed, undid that and relaxed again, and kept any form that was over 0.04 eV lower with no O–O or metal–metal bond. A wider search can still find lower ones. A sputtered or ALD film isn't made so, and its structure may differ.", "known_errors": "An initial-state shift can have the wrong sign beside a defect: in our first 450 or so defects, r²SCAN's hole added 0.4 to 1.0 eV at a hydroxyl, and took 0.3 to 1.0 eV from a metal with trapped electrons, 0.2 ± 0.1 from a hydride's metal and 0.1 ± 0.2 from an O beside a vacancy. Beside a charged defect that was alone, with no free carriers, the shifts would be roughly 0.2 eV higher for each positive charge and lower for each negative one, which can be 100% of them, and that isn't added. The few drawn atoms leave the zero of the shifts with a hole unsure by about 0.04 eV, or 8% of a shift of 0.5 eV. In five defects' cells, a cutoff of 600 eV or four k-points moved r²SCAN's shifts by at most 0.01 eV, or 2% of their mean size. Between gases, such shifts were within about 5% of those of PySCF with all electrons, though each metal had only two or three gases. No larger cell was tried, and no second code has repeated a film.", "lab_check": "Against hydroxyls' measured O 1s shifts in eight crystalline hydroxides and oxyhydroxides, r²SCAN's were 14% (0.16 eV) off on average, mostly too small, which passes our bar of 25%. LAK's and HSE06's were 12% off. In amorphous InGaZnO₄, ZnGa₂O₄ and ZnAl₂O₄, seven separations of O 1s from a metal's line, less the same in that metal's own oxide, were 92% (0.23 eV) off in r²SCAN, which misses that bar, though the sources themselves scatter by 0.1 to 0.3 eV. The shifts of metal–metal bonds in GaSe and InSe had the right sign and were 33% too small, but are too few for a test. No shift at a vacancy or a hydride was checked.", "series": "XPS shifts: oxygen vacancies in amorphous In–Ga–Zn oxide (In:Ga:Zn = 3:1:2)", "cell": {"name": "cell 7, site 103", "atoms_with_no_defect": "In36 Ga12 Zn24 O96", "side_Å": 12.89, "film's_density_g/cm³": 6.19}, "charge": "0", "metals_about_the_vacant_site_in_the_perfect_film": "In4", "atoms_within_4_Å_of_the_defect_or_described_below,_by_their_numbers_in_this_cell,_xyz_in_Å": "the vacant site: 0.00 0.00 0.00; In 24: 1.30 0.58 1.43; In 27: -0.52 1.21 -1.66; In 29: 1.56 -1.30 -0.76; O 87: 0.69 -0.38 -2.47; In 10: -2.13 -1.51 -0.42; O 143: -1.74 2.06 -0.17; O 139: -0.52 0.19 2.73; O 96: 1.51 -1.99 1.26; O 80: -0.44 -2.62 -0.96; O 115: -2.00 -0.41 -2.22; O 78: -1.64 -2.06 1.60; O 81: 0.51 3.05 -1.12; O 112: 0.61 2.60 2.00; Ga 46: -0.95 3.15 1.09; O 99: -3.43 -0.11 0.60; O 73: 2.84 2.06 0.32; Zn 60: -0.11 -1.63 3.37; In 4: -0.26 -3.58 1.07; O 133: 3.73 -0.56 -0.52; Ga 45: -3.52 1.64 -0.06; In 17: -0.71 -1.75 -3.40; In 5: -2.82 -0.24 2.74; Zn 50: 2.39 2.82 -1.48", "about_this_form": ["In r²SCAN this form's highest filled level lies 0.3 to 0.7 eV under the conduction edge. ", "The film doesn't go back once this defect is undone, so its changes include a lasting rearrangement."], "atoms": [{"line": "O 1s of atom 87", "is": "the most changed O within 4 Å", "neighbours_(and_how_many_O_each_metal_has)": "Zn at 1.95 Å (4 O), In at 2.13 Å (5 O), In at 2.16 Å (5 O), In at 2.17 Å (6 O)", "from_the_defect_Å": 2.59, "in_the_perfect_film": "Zn at 1.93 Å (5 O), In at 2.12 Å (5 O), In at 2.14 Å (6 O), In at 2.36 Å (6 O)", "moved_from_there_Å": 0.18, "initial-state_shift_in_r²SCAN_eV": 0.32, "of_which_the_change_from_the_perfect_film_eV": 0.57, "shift_with_the_hole_eV": {"r²SCAN": 0.07, "LAK": 0.01, "HSE06": 0.05}}, {"line": "In 3d of atom 24", "is": "a metal with a share of the trapped electrons", "neighbours": "O at 2.20, 2.26, 2.28, 2.40 and 2.59 Å; nearest metal In at 2.90 Å", "from_the_defect_Å": 2.02, "in_the_perfect_film": "O at 2.17, 2.18, 2.19, 2.21, 2.22 and 2.28 Å; nearest metal Zn at 3.19 Å", "moved_from_there_Å": 0.22, "s_electrons_gained_in_r²SCAN": 0.17, "initial-state_shift_in_r²SCAN_eV": 0.58, "of_which_the_change_from_the_perfect_film_eV": 0.53, "shift_with_the_hole_eV": {"r²SCAN": -0.19, "LAK": -0.16, "HSE06": -0.27}}, {"line": "In 3d of atom 29", "is": "a metal with a share of the trapped electrons", "neighbours": "O at 2.03, 2.13, 2.13, 2.30 and 2.40 Å; nearest metal In at 2.90 Å", "from_the_defect_Å": 2.17, "in_the_perfect_film": "O at 2.09, 2.14, 2.16, 2.21, 2.32 and 2.32 Å; nearest metal In at 3.19 Å", "moved_from_there_Å": 0.15, "s_electrons_gained_in_r²SCAN": 0.07, "initial-state_shift_in_r²SCAN_eV": 0.07, "of_which_the_change_from_the_perfect_film_eV": 0.09, "shift_with_the_hole_eV": {"r²SCAN": -0.41, "LAK": -0.46, "HSE06": -0.49}}], "other_atoms_within_4_Å": {"columns": "the atom (and its neighbours), its distance from the defect in Å, its initial-state shift in r²SCAN, and the change in that from the perfect film, in eV", "rows": ["In 27 (5 O, was 6 O) 2.12 0.26 0.16", "In 10 (5 O, was 6 O) 2.65 0.32 0.31", "O 143 (InGa2) 2.70 0.31 0.19", "O 139 (In3Zn) 2.79 0.11 0.22", "O 96 (In3Ga, was In2Ga) 2.80 0.10 0.05", "O 80 (In5, was In4) 2.82 -0.01 0.16", "O 115 (In3Zn) 3.02 0.41 0.32", "O 78 (In4Zn, was In3Zn) 3.08 -0.07 0.07", "O 81 (In2Zn, was In3Zn) 3.29 -0.41 -0.03", "O 112 (In2GaZn) 3.34 0.27 0.00", "Ga 46 (4 O) 3.47 0.01 -0.01", "O 99 (In2GaZn) 3.49 0.70 0.04", "O 73 (InGaZn2, was InGaZn) 3.52 0.12 0.41", "Zn 60 (5 O) 3.74 -0.01 0.15", "In 4 (6 O, was 5 O) 3.75 0.13 0.06", "O 133 (InGa2, was In2Ga2) 3.81 0.58 0.09", "Ga 45 (4 O) 3.88 -0.14 0.06", "In 17 (6 O, was 5 O) 3.88 0.17 0.18", "In 5 (6 O, was 5 O) 3.94 0.69 0.03", "Zn 50 (4 O) 3.98 -0.17 0.19"]}, "initial-state_shifts_in_r²SCAN_of_the_cell's_95_O": {"mean_change_from_the_perfect_film_of_the_12_within_4_Å_eV": 0.17, "greatest_eV": {"here": 0.89, "at_the_same_sites_in_the_perfect_film": 0.93}, "number_over_+0.8_eV": {"here": 2, "at_the_same_sites_in_the_perfect_film": 1}}, "mean_seconds_for_one_hole_on_16_vCPUs,_with_the_last_two_starting_from_r²SCAN's_orbitals": {"the start in PBEsol": 203, "r²SCAN": 359, "LAK": 486, "HSE06": 2212}, "run_times": ["r²SCAN ground state, with core levels and field gradients, in VASP, 2 runs (167 to 168 atoms): 721 to 758 s each on 16 vCPUs (AMD EPYC).", "single points with a core hole in r²SCAN, then LAK, then HSE06, in VASP, 3 runs (167 atoms): 2,950 to 3,842 s each on 16 vCPUs (AMD EPYC).", "LAK ground state, with core levels and field gradients, in VASP (167 atoms): 809 s on 16 vCPUs (AMD EPYC).", "HSE06 ground state, with core levels and field gradients, in VASP (167 atoms): 3,834 s on 16 vCPUs (Intel Xeon)."]}